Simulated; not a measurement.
{"formula": "Cs2WCl4F2", "space_group": "C2/m", "property": "altermagnetism and spin splitting", "method": {"name": "r²SCAN+U+rVV10 (U = 3 eV on W)", "program": "dft", "known_error": "Its classing of a given order agreed with a second analysis for all 137 antiferromagnets in our tests, so it is as sure as the calculated order and structure."}, "notes": ["The values leave out spin–orbit coupling.", "The remaining notes are on the crystal's structure and ground state.", "The magnetic orders were compared without spin–orbit coupling, which is strong on W, and can change which is lowest.", "r²SCAN+U+rVV10 can choose the wrong magnetic order, or give one to a crystal that really has none."], "caution": "The crystal's structure or ground state is in some doubt; see the notes after the results.", "structure": {"cell": {"a": 11.755, "b": 7.087, "c": 5.804, "beta": 100.88}, "sites": [["Cs", "4i", 0.3319, 0, 0.6709], ["W", "2a", 0, 0, 0], ["Cl", "8j", 0.093, 0.2409, 0.8063], ["F", "4i", 0.1325, 0, 0.2568]], "relaxed_in": "r²SCAN+U+rVV10 (U = 3 eV on W)", "starting_structure": "a calculated one from the Alexandria database"}, "values": {"is_altermagnet": false, "largest_spin_moment_within_a_sphere_μB": 0.87}, "ground_state": {"method": "r²SCAN+U+rVV10", "program": "dft", "energy_above_hull_meV_per_atom": 11, "magnetic_order": "antiferromagnetic"}, "notes_on_the_results": {"notes": ["In the calculated order, spins are opposed in all of the W–W pairs at 5.80 Å and in half at 6.86 Å. The real crystal's pattern can be another.", "It isn't an altermagnet, since a translation takes one spin's atoms to the other's, which makes the two spins' bands the same at every k-point. None of the orders that were searched is one.", "The remaining notes are on the crystal's structure and ground state.", "The gap in r²SCAN+U+rVV10 may be too narrow, but a U on Mo or W can also open a gap in a crystal that is really a metal."]}}